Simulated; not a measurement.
{"material": "amorphous Ga₀.₉Nb₀.₁O₁.₆ on Si", "family": "amorphous insulators on silicon, germanium and other cubic channels", "design": {"channel": "Si", "host": "Ga", "guest": "Nb", "share": 0.1, "nitrogen": 0}, "what": "one cell of amorphous Ga₀.₉Nb₀.₁O₁.₆", "formula": "Ga41Nb5O74", "method": "Quenched from the melt with the learned potential PET-MAD, which also gave the vibrations, and relaxed with its cell in r²SCAN (our DFT code). The gap with vibrations is from one snapshot, so its difference from the gap at rest is noisy. A gap is at Γ. It passes over one filled level for every 20 anions, and up to as many empty ones that are spread over fewer than ten atoms. The optical permittivity is from r²SCAN in VASP.", "check_against_measurements": {"summary": "This method failed its check, against internal photoemission from one group on 12 channels and photoemission from seven groups on silicon. Between channels, a change in the insulator's conduction edge over the channel's valence edge was 0.68 eV off (root mean square), where 0.5 was allowed and predicting no change gives 0.70. A change of insulator was 0.69 eV off for electrons, against 0.64, and 0.87 for holes, against 0.92. Without silica, both were about twice as far off as predicting no change. Against internal photoemission, the conduction edges of insulators other than silica lay 0.5 eV too low on silicon, on average, and 0.5 eV too high on germanium. Barriers for holes were 0.7 eV too high on average, and Al₂O₃'s and HfO₂'s on silicon 0.9 to 2.3 eV too high. Nine of the alloy channels weren't compared, SiGe among them. The channel's gap, which the barrier for electrons subtracts, is unchecked, as are the density, the permittivity and the bonds.", "properties": {}}, "caveats": ["By our own rule, a cell is partly crystallised if its cations' strongest Bragg peak is over half a perfect crystal's. Glassy ones have 0.15 to 0.4 of it, and some lie between.", "The hybrid's gaps of these glasses can miss those of real films by about 2 eV either way. Silica's is 9.9 eV against a measured 8.9 (Afanas'ev and Stesmans, 2000)."], "quench_ps": 15.0, "partly_crystallised": false, "density_g_cm3": 4.884, "optical_permittivity_zz": 3.551, "gap_ev": {"r2scan": 2.993, "hse06": 4.156, "dielectric_dependent_pbe0": 5.218, "dielectric_dependent_pbe0_with_vibrations": 5.112}, "cations": {"Ga": {"anions_around": 4.439, "median_bond_angstrom": 1.876}, "Nb": {"anions_around": 5.8, "median_bond_angstrom": 2.008}}, "largest_force_left_ev_angstrom": 0.056, "structure_from_learned_potential": {"lattice_angstrom": [[11.537, 0.0, 0.0], [0.0, 11.537, 0.0], [0.0, 0.0, 11.537]], "sites_fractional": [["O", 0.428, 0.2575, 0.8258], ["Ga", 0.7954, 0.4902, 0.4255], ["Ga", 0.1961, 0.1049, 0.0656], ["Ga", 0.8423, 0.4817, 0.7393], ["Nb", 0.8503, 0.2817, 0.1921], ["O", 0.1767, 0.8655, 0.0469], ["O", 0.7349, 0.7621, 0.0827], ["O", 0.7758, 0.9988, 0.6903], ["O", 0.0072, 0.014, 0.5631], ["Ga", 0.0928, 0.0872, 0.6775], ["O", 0.8683, 0.221, 0.5623], ["Ga", 0.29, 0.9383, 0.5691], ["O", 0.2658, 0.4669, 0.814], ["O", 0.4327, 0.6403, 0.2866], ["Ga", 0.7384, 0.6375, 0.1914], ["Ga", 0.075, 0.893, 0.4767], ["O", 0.6873, 0.3199, 0.175], ["Ga", 0.4137, 0.8217, 0.3057], ["O", 0.6834, 0.5606, 0.3262], ["Ga", 0.6128, 0.3103, 0.3245], ["O", 0.6299, 0.2327, 0.6542], ["O", 0.2344, 0.0267, 0.709], ["O", 0.2929, 0.2344, 0.3542], ["O", 0.8038, 0.3317, 0.7779], ["O", 0.533, 0.194, 0.0549], ["O", 0.8224, 0.76, 0.2943], ["Ga", 0.6137, 0.3832, 0.5953], ["O", 0.2039, 0.028, 0.2075], ["Ga", 0.9767, 0.5314, 0.0503], ["O", 0.7747, 0.7933, 0.8537], ["O", 0.4808, 0.8257, 0.1554], ["O", 0.931, 0.811, 0.5308], ["Ga", 0.3514, 0.5008, 0.6783], ["O", 0.2742, 0.4594, 0.1578], ["O", 0.1005, 0.6278, 0.222], ["O", 0.1075, 0.6119, 0.5842], ["O", 0.8883, 0.9458, 0.9439], ["O", 0.647, 0.9718, 0.9837], ["Ga", 0.833, 0.9163, 0.2832], ["Ga", 0.2026, 0.716, 0.6911], ["O", 0.0436, 0.3887, 0.4532], ["O", 0.298, 0.0641, 0.9439], ["Nb", 0.3522, 0.9451, 0.8255], ["Ga", 0.859, 0.9462, 0.5693], ["Ga", 0.0064, 0.3122, 0.5829], ["O", 0.8096, 0.1534, 0.0819], ["Ga", 0.7236, 0.5033, 0.9513], ["Ga", 0.6223, 0.8762, 0.1057], ["Ga", 0.4037, 0.1833, 0.9662], ["O", 0.8601, 0.6338, 0.6866], ["O", 0.9164, 0.1762, 0.2941], ["O", 0.6127, 0.7838, 0.6895], ["O", 0.5001, 0.4409, 0.6983], ["Ga", 0.8142, 0.1706, 0.4194], ["O", 0.3749, 0.8233, 0.4589], ["O", 0.4385, 0.9989, 0.3135], ["Ga", 0.2785, 0.4949, 0.9845], ["Ga", 0.6672, 0.1321, 0.0067], ["O", 0.4836, 0.0426, 0.7975], ["O", 0.9208, 0.5887, 0.4268], ["O", 0.7558, 0.4559, 0.5791], ["O", 0.9996, 0.4236, 0.7075], ["Ga", 0.5104, 0.3925, 0.8504], ["Ga", 0.1406, 0.7406, 0.9397], ["O", 0.5943, 0.8911, 0.4718], ["Ga", 0.3382, 0.8034, 0.0674], ["Ga", 0.5303, 0.5555, 0.3793], ["O", 0.1712, 0.8305, 0.5849], ["O", 0.7867, 0.3419, 0.3609], ["O", 0.2774, 0.4109, 0.5665], ["O", 0.1123, 0.478, 0.9739], ["Nb", 0.5083, 0.7856, 0.5653], ["O", 0.138, 0.2224, 0.602], ["Ga", 0.7493, 0.9539, 0.8491], ["O", 0.9959, 0.706, 0.0125], ["Ga", 0.8654, 0.79, 0.9872], ["Ga", 0.7212, 0.6915, 0.7481], ["O", 0.8869, 0.5787, 0.1788], ["Nb", 0.8101, 0.1847, 0.7285], ["O", 0.0572, 0.8228, 0.3335], ["O", 0.6854, 0.5473, 0.8016], ["O", 0.4334, 0.4434, 0.9847], ["Ga", 0.2792, 0.2543, 0.5271], ["O", 0.6486, 0.1621, 0.383], ["Ga", 0.9615, 0.6774, 0.293], ["Ga", 0.4871, 0.1667, 0.6987], ["O", 0.2738, 0.7859, 0.2277], ["Ga", 0.1031, 0.4909, 0.8115], ["O", 0.9518, 0.3736, 0.1219], ["Ga", 0.9348, 0.0499, 0.0529], ["O", 0.5418, 0.6378, 0.5136], ["O", 0.3473, 0.6548, 0.6571], ["O", 0.3, 0.2298, 0.0899], ["O", 0.1021, 0.6506, 0.8051], ["Ga", 0.2965, 0.0719, 0.3314], ["O", 0.2498, 0.5451, 0.3818], ["O", 0.4183, 0.8552, 0.9397], ["Ga", 0.5933, 0.0102, 0.3632], ["O", 0.6494, 0.5412, 0.0872], ["O", 0.0544, 0.1408, 0.024], ["O", 0.9533, 0.9458, 0.1757], ["O", 0.2119, 0.0087, 0.4491], ["Ga", 0.3302, 0.3195, 0.2191], ["O", 0.3976, 0.1612, 0.5687], ["O", 0.4836, 0.3659, 0.2317], ["Ga", 0.9578, 0.6608, 0.5671], ["O", 0.2703, 0.655, 0.0289], ["O", 0.2269, 0.8222, 0.822], ["Ga", 0.1183, 0.8872, 0.198], ["O", 0.6394, 0.3644, 0.9422], ["O", 0.7276, 0.1232, 0.8582], ["O", 0.9653, 0.1473, 0.7587], ["Ga", 0.1531, 0.4912, 0.4932], ["O", 0.5511, 0.4024, 0.4454], ["Nb", 0.2579, 0.6061, 0.2386], ["Ga", 0.5621, 0.3931, 0.0892], ["O", 0.4029, 0.8832, 0.6679], ["O", 0.6814, 0.959, 0.2343], ["O", 0.8143, 0.0026, 0.4236], ["O", 0.8772, 0.5129, 0.9211]]}, "structure_after_r2scan": {"lattice_angstrom": [[11.29, 0.08, 0.149], [0.08, 11.727, -0.1], [0.149, -0.1, 11.578]], "sites_fractional": [["O", 0.4319, 0.2521, 0.8279], ["Ga", 0.7998, 0.4869, 0.4236], ["Ga", 0.1956, 0.1024, 0.0709], ["Ga", 0.8412, 0.4829, 0.7386], ["Nb", 0.8554, 0.2789, 0.1897], ["O", 0.1795, 0.8619, 0.0471], ["O", 0.7346, 0.7599, 0.0815], ["O", 0.77, 0.0038, 0.6924], ["O", 0.0044, 0.0104, 0.5688], ["Ga", 0.0921, 0.0886, 0.6756], ["O", 0.8682, 0.2184, 0.5616], ["Ga", 0.2896, 0.9358, 0.5697], ["O", 0.2697, 0.4625, 0.8154], ["O", 0.4333, 0.6388, 0.2878], ["Ga", 0.7347, 0.6382, 0.1917], ["Ga", 0.073, 0.8914, 0.4791], ["O", 0.6905, 0.3234, 0.1755], ["Ga", 0.412, 0.8254, 0.303], ["O", 0.6864, 0.5544, 0.3239], ["Ga", 0.6134, 0.313, 0.3249], ["O", 0.6314, 0.2288, 0.6506], ["O", 0.2345, 0.0258, 0.7097], ["O", 0.2899, 0.2336, 0.3551], ["O", 0.7973, 0.3355, 0.7718], ["O", 0.5309, 0.2003, 0.0571], ["O", 0.8138, 0.7604, 0.2956], ["Ga", 0.6178, 0.378, 0.594], ["O", 0.2027, 0.0252, 0.2093], ["Ga", 0.9727, 0.5301, 0.0482], ["O", 0.7718, 0.7976, 0.8539], ["O", 0.4819, 0.8232, 0.1536], ["O", 0.9238, 0.8121, 0.5338], ["Ga", 0.3532, 0.4979, 0.6791], ["O", 0.2711, 0.4591, 0.1579], ["O", 0.1022, 0.6346, 0.2277], ["O", 0.1055, 0.6155, 0.5804], ["O", 0.8901, 0.9448, 0.9408], ["O", 0.6445, 0.9745, 0.9864], ["Ga", 0.8346, 0.9134, 0.2845], ["Ga", 0.2025, 0.7141, 0.6874], ["O", 0.0383, 0.391, 0.4572], ["O", 0.3013, 0.0626, 0.9471], ["Nb", 0.353, 0.9418, 0.8253], ["Ga", 0.8515, 0.9488, 0.5679], ["Ga", 0.0043, 0.311, 0.5839], ["O", 0.8089, 0.1486, 0.0864], ["Ga", 0.7175, 0.5084, 0.9522], ["Ga", 0.625, 0.8776, 0.1056], ["Ga", 0.4014, 0.185, 0.9684], ["O", 0.8588, 0.6325, 0.6886], ["O", 0.9267, 0.1801, 0.2922], ["O", 0.6187, 0.7886, 0.6864], ["O", 0.5029, 0.4347, 0.7006], ["Ga", 0.8197, 0.1711, 0.4168], ["O", 0.3826, 0.8246, 0.4572], ["O", 0.4376, 0.9999, 0.3122], ["Ga", 0.2781, 0.4941, 0.9862], ["Ga", 0.6668, 0.1314, 0.0125], ["O", 0.4853, 0.0374, 0.79], ["O", 0.9196, 0.5917, 0.4256], ["O", 0.7591, 0.4544, 0.5778], ["O", 0.002, 0.4233, 0.7087], ["Ga", 0.5122, 0.3865, 0.8512], ["Ga", 0.1436, 0.739, 0.9378], ["O", 0.6039, 0.9064, 0.4739], ["Ga", 0.3405, 0.799, 0.0659], ["Ga", 0.5311, 0.5565, 0.3817], ["O", 0.171, 0.8285, 0.5843], ["O", 0.789, 0.3397, 0.3604], ["O", 0.2767, 0.4097, 0.5675], ["O", 0.1115, 0.4784, 0.9736], ["Nb", 0.521, 0.7959, 0.5597], ["O", 0.1375, 0.2192, 0.5971], ["Ga", 0.7482, 0.9569, 0.8487], ["O", 0.9962, 0.7056, 0.0097], ["Ga", 0.8661, 0.7913, 0.9831], ["Ga", 0.7181, 0.6933, 0.7529], ["O", 0.8878, 0.5818, 0.178], ["Nb", 0.8052, 0.1876, 0.7299], ["O", 0.0471, 0.8294, 0.3345], ["O", 0.6794, 0.553, 0.8056], ["O", 0.4317, 0.4353, 0.9867], ["Ga", 0.2818, 0.2556, 0.5257], ["O", 0.6499, 0.1654, 0.3788], ["Ga", 0.9572, 0.6796, 0.2943], ["Ga", 0.4867, 0.1619, 0.697], ["O", 0.2722, 0.7854, 0.2295], ["Ga", 0.1045, 0.49, 0.8121], ["O", 0.952, 0.3752, 0.1199], ["Ga", 0.9346, 0.0442, 0.0529], ["O", 0.5545, 0.6502, 0.5051], ["O", 0.3479, 0.6475, 0.6543], ["O", 0.2942, 0.2289, 0.0947], ["O", 0.1076, 0.6467, 0.8053], ["Ga", 0.2914, 0.0729, 0.3327], ["O", 0.2485, 0.537, 0.3794], ["O", 0.4197, 0.8529, 0.9365], ["Ga", 0.5926, 0.0173, 0.3616], ["O", 0.6427, 0.5432, 0.0908], ["O", 0.0521, 0.1396, 0.0292], ["O", 0.953, 0.9405, 0.1714], ["O", 0.2115, 0.0035, 0.4502], ["Ga", 0.3251, 0.3207, 0.221], ["O", 0.4006, 0.162, 0.5666], ["O", 0.4802, 0.3664, 0.2354], ["Ga", 0.9525, 0.6641, 0.5654], ["O", 0.2744, 0.6531, 0.0269], ["O", 0.2257, 0.8222, 0.8187], ["Ga", 0.1191, 0.8844, 0.1993], ["O", 0.6426, 0.3672, 0.9432], ["O", 0.7266, 0.1269, 0.8625], ["O", 0.9638, 0.153, 0.7586], ["Ga", 0.1509, 0.4901, 0.4957], ["O", 0.551, 0.4056, 0.4487], ["Nb", 0.2613, 0.6043, 0.2412], ["Ga", 0.5619, 0.392, 0.0915], ["O", 0.4038, 0.8789, 0.6657], ["O", 0.6824, 0.9593, 0.2333], ["O", 0.8205, 0.0059, 0.4207], ["O", 0.8752, 0.5138, 0.9196]]}, "run_times": ["r²SCAN and HSE06 on the channel's crystal in our DFT code (8 atoms): 26 s on 16 vCPUs (Intel Xeon).", "melt, quench and vibrations of the glass with PET-MAD, 6 runs (120 atoms): 2,551 to 3,313 s each on 4 vCPUs (AMD EPYC).", "r²SCAN relaxation of the glass in our DFT code, 6 runs (120 atoms): 232 to 789 s each on 16 vCPUs (AMD EPYC, Intel Xeon).", "levels of the glass in our DFT code, once with HSE06 and twice with dielectric-dependent PBE0, 6 runs (120 atoms): 422 to 808 s each on 16 vCPUs (AMD EPYC, Intel Xeon).", "melt and quench of the insulator on the channel with PET-MAD, 10 runs (234 atoms): 780 to 1,515 s each on 16 vCPUs (AMD EPYC, Intel Xeon).", "r²SCAN relaxation of the stack in our DFT code, 10 runs (234 atoms): 126 to 270 s each on 16 vCPUs (AMD EPYC, Intel Xeon)."]}